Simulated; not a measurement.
{"formula": "C18H15BrNO3P", "space_group": "P-1", "property": "spin–orbit splittings at the band edges", "method": {"name": "r²SCAN with spin–orbit coupling", "program": "dft", "known_error": "In our tests on 11 semiconductors with no atom heavier than tellurium, r²SCAN's split-off energies were typically 5% under the measured ones (in Carrier and Wei, arXiv:cond-mat/0403409), while its gaps are usually too narrow, and its spin splittings have had only one test against measurement (Sakano et al., arXiv:1205.3005)."}, "notes": ["The bands, and so the gap, were made self-consistent with spin–orbit coupling, with no atom moved.", "The crystal has an inversion, which with time reversal keeps every level twofold, so no band's spins are split.", "Coordinates of k are in the reciprocal axes of the conventional cell.", "The remaining notes are on the crystal's structure and ground state.", "In a crystal of molecules, the gap in r²SCAN+rVV10 was typically 35 to 45% narrower than by G₀W₀ in our tests."], "values": {"r²SCAN_gap_without_the_coupling_eV": 3.97, "r²SCAN_gap_with_the_coupling_eV": 3.97, "valence_top_at": "zone-boundary point k = (0, 0.5, 0)", "conduction_bottom_at": "near k = (0.14, 0.23, 0.34)", "valence_spin_splitting_meV": 0, "valence_spin_splitting_coefficient_α_eV_Å": 0, "conduction_spin_splitting_meV": 0, "conduction_spin_splitting_coefficient_α_eV_Å": 0}, "structure": {"cell": {"a": 9.916, "b": 10.205, "c": 10.377, "alpha": 107.61, "beta": 96.09, "gamma": 117.84}, "sites": [["C", "2i", -0.0096, 0.3197, 0.0605], ["C", "2i", 0.0106, 0.39, 0.2039], ["C", "2i", 0.0648, 0.1944, 0.6314], ["C", "2i", 0.1052, 0.4074, 0.0049], ["C", "2i", 0.1406, 0.5413, 0.2916], ["C", "2i", 0.1465, 0.3507, 0.6363], ["C", "2i", 0.1471, 0.135, 0.6869], ["C", "2i", 0.2368, 0.5597, 0.0893], ["C", "2i", 0.2508, 0.2231, 0.2282], ["C", "2i", 0.2556, 0.6271, 0.2338], ["C", "2i", 0.2758, 0.1717, 0.333], ["C", "2i", 0.2963, 0.1822, 0.107], ["C", "2i", 0.3108, 0.4496, 0.6987], ["C", "2i", 0.3111, 0.2349, 0.7462], ["C", "2i", 0.3459, 0.0795, 0.3181], ["C", "2i", 0.3687, 0.0925, 0.0914], ["C", "2i", 0.3947, 0.392, 0.7545], ["C", "2i", 0.3923, 0.0421, 0.1972], ["H", "2i", 0.0634, 0.8815, 0.416], ["H", "2i", 0.1109, 0.7999, 1.0053], ["H", "2i", 0.0821, 0.3954, 0.5916], ["H", "2i", 0.0913, 0.3564, 0.8929], ["H", "2i", 0.0865, 0.0139, 0.6847], ["H", "2i", 0.1559, 0.5924, 0.404], ["H", "2i", 0.196, 0.2944, 0.2406], ["H", "2i", 0.2407, 0.2029, 0.4277], ["H", "2i", 0.2756, 0.2203, 0.024], ["H", "2i", 0.3233, 0.6248, 0.0419], ["H", "2i", 0.3746, 0.5719, 0.7039], ["H", "2i", 0.3613, 0.0377, 0.3995], ["H", "2i", 0.379, 0.8231, 0.4259], ["H", "2i", 0.4055, 0.06, -0.0016], ["H", "2i", 0.5226, 0.4669, 0.803], ["P", "2i", 0.4667, 0.0888, 0.7097], ["O", "2i", 0.353, 0.9466, 0.5791], ["O", "2i", 0.3946, 0.1767, 0.8049], ["O", "2i", 0.4617, 0.9488, 0.1718], ["N", "2i", 0.3881, 0.7775, 0.3269], ["Br", "2i", 0.1387, 0.7298, 0.7139]], "relaxed_in": "r²SCAN+rVV10", "starting_structure": "a measured one from the Crystallography Open Database"}, "ground_state": {"method": "r²SCAN+rVV10", "program": "dft", "energy_above_hull_meV_per_atom": 218, "magnetic_order": "none"}, "notes_on_the_results": {"notes": ["Without the coupling, neither edge is a threefold level that lies clear of the other bands, so no split-off energy is given.", "The remaining notes are on the crystal's structure and ground state.", "Its volume ends 7% smaller than in the measured structure from which it began. The calculation leaves out thermal and zero-point expansion."]}, "run_times": {"this_property": ["r²SCAN single point, 2 runs (78 atoms): 27 s (18 k-points) and 63 s (4×4×4 k-mesh) on 16 vCPUs (Intel Xeon).", "r²SCAN single point with band energies, 3 runs (78 atoms, 18 k-points): from 38 s (bands at 30 k-points) to 81 s (bands at 68 k-points) on 16 vCPUs (Intel Xeon), summing to 2.8 min.", "r²SCAN+SOC single point with band energies (78 atoms, 18 k-points, with a search for the band edges over many further k-points): 91 s on 16 vCPUs (Intel Xeon).", "Together these used 93 vCPU-minutes."]}}